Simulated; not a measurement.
{"formula": "La3RhPd2Sn3", "space_group": "P-62m", "property": "electric field gradients and quadrupole couplings", "method": {"name": "r²SCAN", "program": "our DFT code", "known_error": "In our tests on 74 crystals, 83 quadrupole couplings of various elements lay typically 10% from the measured ones, and within 25% four times in five, though small ones can be far off."}, "notes": ["The gradients are for atoms at rest. Vzz is the tensor's principal value of largest size. A coupling is the size of eQVzz/h, for the isotope's tabulated quadrupole moment Q (Stone, IAEA, INDC(NDS)-0833, 2021).", "Spin–orbit coupling is left out, which can move the gradients at and beside Sn. In our tests it moved some heavy elements' by next to nothing, and Bi's in Bi₂Se₃ by over half.", "The gradient at Pd is what is left of large parts that cancel. In our repeats of gradients over 0.3 × 10²¹ V/m² that passed our other checks, our DFT code's and VASP's sizes differed by over a quarter at 3 of 36 sites of Pd and 12 of 55 of Pt."], "caution": "Some of these results are doubtful; see the notes after them.", "values": {"sites": {"La": {"Vzz_1e21_V_per_m2": 6.51, "asymmetry": 0.36, "Vzz_axis": "at right angles to c", "isotope": "139La", "quadrupole_coupling_size_MHz": 32.4, "highest_NQR_line_MHz": 6.85}, "Rh": {"Vzz_1e21_V_per_m2": 3.04, "asymmetry": 0.0}, "Pd": {"Vzz_1e21_V_per_m2": 19.2, "asymmetry": 0.0, "isotope": "105Pd", "quadrupole_coupling_size_MHz": 306, "highest_NQR_line_MHz": 91.8}, "Sn": {"Vzz_1e21_V_per_m2": 9.96, "asymmetry": 0.66}}}, "structure": {"cell": {"a": 7.663, "c": 4.194}, "sites": [["La", "3f", 0.413, 0, 0], ["Rh", "1a", 0, 0, 0], ["Pd", "2d", "1/3", "2/3", 0.5], ["Sn", "3g", 0.7567, 0, 0.5]], "relaxed_in": "r²SCAN", "starting_structure": "a calculated one from the Open Quantum Materials Database"}, "ground_state": {"method": "r²SCAN", "program": "our DFT code", "energy_above_hull_meV_per_atom": 0, "magnetic_order": "none"}, "notes_on_the_results": {"notes": ["At Rh, Pd and Sn, a coarser mesh of k-points may change the gradient by up to a quarter, or by 0.04 × 10²¹ V/m² where it is small."]}, "run_times": {"this_property": ["Our DFT code, r²SCAN single point with electric field gradients (9 atoms, 2,420 k-points): 27 s on 16 vCPUs (AMD EPYC).", "Our DFT code, r²SCAN single point with electric field gradients (9 atoms, 1,215 k-points): 50 s on 4 vCPUs (AMD EPYC).", "Together these used 11 vCPU-minutes."]}}